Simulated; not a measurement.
{"formula": "CsH2PO3", "space_group": "P2_1/c", "property": "relaxed structure and formation energy", "method": {"name": "r²SCAN", "program": "dft", "known_error": "On oxides and halides in our tests, it missed measured formation enthalpies by 0.07 eV per atom and volumes by 1% on average. Its competing phases and elements may have used any of our builds. Put on one zero, their energies agreed within 0.13 meV per atom in nine of ten, but about one magnetic run in fifty ended in another state."}, "notes": ["The hull is built from a list of measured and predicted phases of these elements, in the same method. Most of those were relaxed by a learned potential and then loosely by DFT, which in a few left the potential's cell as it was.", "The formation energy leaves out zero-point energy, which matters with so much hydrogen.", "A label such as Cs1 counts that element's sites, in the structure's order.", "The formation energy is relative to bcc Cs, H₂ molecules, black P (measured enthalpies usually start from red P or else from white P, which lies higher) and O₂ molecules.", "Our list of phases has no other structure of this formula, so none was compared.", "The gap in r²SCAN is typically 20 to 30% too narrow, by our tests."], "values": {"formation_energy_eV_per_atom": -1.752, "energy_above_hull_meV_per_atom": 8, "cohesive_energy_eV_per_atom": 4.22, "band_gap_eV": 6.89, "gap_is_direct": true, "least_direct_gap_eV": 6.89, "density_g_per_cm3": 3.14, "volume_Å3_per_atom": 16.18, "magnetic_order": "none", "dimensions_of_bonding": 3, "is_polar": false, "nearest_neighbours_Å": {"H–O": 1.0, "H–P": 1.41, "P–O": 1.5, "Cs–O": 3.04}, "neighbours": {"Cs1": "8 O at 3.05 to 3.38 Å and 4 H at 3.17 to 3.62 Å [1 more O at 3.74 Å]", "Cs2": "8 O at 3.04 to 3.42 Å and 5 H at 3.14 to 3.56 Å [1 more O at 3.82 Å]", "H1 and H4": "1 P at 1.41 Å and 2 Cs at 3.53 to 3.68 Å", "H2 and H3": "1 O at 1.00 Å, facing 1 O at 1.58 to 1.59 Å (O–H···O 166 to 167°)", "P1 and P2": "1 H at 1.41 Å and 3 O at 1.50 to 1.60 Å", "O1, O2, O5 and O6": "1 P at 1.50 to 1.51 Å and 3 Cs at 3.04 to 3.42 Å", "O3 and O4": "1 H at 1.00 Å, 1 P at 1.60 Å and 2 Cs at 3.22 to 3.38 Å"}, "shortest_distances_of_other_pairs_Å": {"Cs–P": 3.71}, "lowest_mixture_of_other_formulas": [{"formula": "Cs3(HPO4)(H2PO4)", "space_group": "Cm", "share_of_atoms": 0.571, "formation_energy_eV_per_atom": -2.09, "structure_is_by_analogy": true}, {"formula": "CsH2PO4", "space_group": "P2_1", "share_of_atoms": 0.286, "formation_energy_eV_per_atom": -1.963, "structure_is_from": "the Materials Project"}, {"formula": "PH3", "space_group": "Pnma", "share_of_atoms": 0.143, "formation_energy_eV_per_atom": -0.032, "structure_is_from": "our own calculations"}], "energy_above_that_mixture_meV_per_atom": 8}, "measured": ["Measured at 150 K: a = 7.930 Å, b = 8.929 Å, c = 13.163 Å and β = 104.84° (Kosterina et al., Russian Journal of Coordination Chemistry, 2001; COD 1567227). The relaxed volume is 0.6% larger. In the measured cell, the relaxed fractional coordinates put every atom but H within 0.05 Å of its measured place, and every H within 0.27 Å. A measured place of H is often rough, above all where it was found with X-rays, which hardly see H and put it too near the atom that it is bonded to.", "Measured: volume 16.09 Å³/atom (150 K, diffraction)."], "structure": {"cell": {"a": 7.912, "b": 8.973, "c": 13.203, "beta": 104.82}, "sites": [["Cs", "4e", 0.0594, 0.0176, 0.2307], ["Cs", "4e", 0.401, 0.2468, 0.4878], ["H", "4e", 0.1918, 0.5938, 0.0219], ["H", "4e", 0.2305, 0.148, 0.6839], ["H", "4e", 0.2659, 0.6033, 0.5562], ["H", "4e", 0.3703, 0.6272, 0.2473], ["P", "4e", 0.0718, 0.7131, 0.0067], ["P", "4e", 0.4659, 0.0065, 0.7515], ["O", "4e", 0.0048, 0.7297, 0.1023], ["O", "4e", 0.0587, 0.1905, 0.5973], ["O", "4e", 0.1874, 0.6469, 0.491], ["O", "4e", 0.323, 0.1325, 0.7506], ["O", "4e", 0.4078, 0.5143, 0.6416], ["O", "4e", 0.4623, 0.5148, 0.8428]], "relaxed_in": "r²SCAN", "before_relaxation": {"source": "a measured one from the Crystallography Open Database", "space_group": "P2_1/c", "cell": {"a": 7.93, "b": 8.929, "c": 13.163, "beta": 104.84}, "sites": [["Cs", "4e", 0.062, 0.0174, 0.2312], ["Cs", "4e", 0.3976, 0.2463, 0.4867], ["H", "4e", 0.188, 0.599, 0.02], ["H", "4e", 0.232, 0.141, 0.703], ["H", "4e", 0.246, 0.612, 0.538], ["H", "4e", 0.383, 0.616, 0.243], ["P", "4e", 0.0743, 0.7138, 0.0064], ["P", "4e", 0.4633, 0.0033, 0.7515], ["O", "4e", 0.0103, 0.7294, 0.1038], ["O", "4e", 0.0575, 0.1919, 0.5963], ["O", "4e", 0.1878, 0.6468, 0.4902], ["O", "4e", 0.3216, 0.1281, 0.7515], ["O", "4e", 0.4102, 0.5123, 0.6413], ["O", "4e", 0.4663, 0.5132, 0.8428]]}}, "notes_on_the_results": {"notes": ["DFT reaches this structure both by itself and after a learned potential has taken the relaxation's first steps. No distortion of lower symmetry was looked for, except any that an order of spins or orbitals brings, so the crystal may be unstable against one.", "The relaxed crystal is itself among the listed phases, and the Materials Project or the COD lists a sample in its space group.", "No moments survive from a start with parallel spins.", "The band gap is direct, at a point near k = (0.33, 0, −0.33). Here k is in the reciprocal axes of the conventional cell."]}, "run_times": {"relaxation_and_ground_state": ["The learned potential PET-MAD, first guess at the structure, which DFT may not use (56 atoms): 17 s on 4 vCPUs (Intel Xeon).", "r²SCAN single point, 3 runs (56 atoms): from 14 s (12 k-points, spin-polarised) to 24 s (60 k-points) on 16 vCPUs (AMD EPYC), summing to 55 s.", "r²SCAN relaxation, 2 runs (56 atoms, 12 k-points, 9 steps): 24 to 39 s each on 16 vCPUs (AMD EPYC).", "r²SCAN single point with band energies, 2 runs (56 atoms, 12 k-points): 19 s (bands at 18 k-points) and 43 s (bands at 56 k-points) on 16 vCPUs (AMD EPYC).", "Together these used 49 vCPU-minutes."]}}